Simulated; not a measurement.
{"formula": "ScNbZn17", "space_group": "R3m", "property": "electric field gradients and quadrupole couplings", "method": {"name": "r²SCAN", "program": "dft", "known_error": "In our tests on 74 crystals, 83 quadrupole couplings of various elements lay typically 10% from the measured ones, and within 25% four times in five, though small ones can be far off."}, "notes": ["The gradients are for atoms at rest. Vzz is the tensor's principal value of largest size. A coupling is the size of eQVzz/h, for the isotope's tabulated quadrupole moment Q (Stone, IAEA, INDC(NDS)-0833, 2021). A site's number counts its element's sites in the structure's order."], "caution": "Some of these results are doubtful; see the notes after them.", "structure": {"cell": {"a": 8.667, "c": 12.765}, "sites": [["Sc", "3a", 0, 0, -0.0021], ["Nb", "3a", 0, 0, 0.3355], ["Zn", "3a", 0, 0, 0.5591], ["Zn", "3a", 0, 0, 0.7606], ["Zn", "9b", 0.1676, 0.8324, 0.1464], ["Zn", "9b", 0.1722, 0.8278, 0.4998], ["Zn", "9b", 0.1801, 0.8199, 0.845], ["Zn", "18c", 0.03, 0.3606, 0.3308]], "relaxed_in": "r²SCAN", "starting_structure": "a calculated one from the Alexandria database"}, "values": {"sites": {"Sc": {"Vzz_1e21_V_per_m2": 0.75, "asymmetry": 0.0, "isotope": "45Sc", "quadrupole_coupling_size_MHz": 3.97, "highest_NQR_line_MHz": 0.85}, "Nb": {"Vzz_1e21_V_per_m2": 1.54, "asymmetry": 0.0, "Vzz_axis": "along c (towards a neighbouring Zn)", "isotope": "93Nb", "quadrupole_coupling_size_MHz": 11.9, "highest_NQR_line_MHz": 1.99}, "Zn1": {"Vzz_1e21_V_per_m2": -3.44, "asymmetry": 0.0, "isotope": "67Zn", "quadrupole_coupling_size_MHz": 10.2, "highest_NQR_line_MHz": 3.05}, "Zn2": {"Vzz_1e21_V_per_m2": -1.93, "asymmetry": 0.0, "isotope": "67Zn", "quadrupole_coupling_size_MHz": 5.68, "highest_NQR_line_MHz": 1.71}, "Zn3": {"Vzz_1e21_V_per_m2": 2.34, "asymmetry": 0.15, "isotope": "67Zn", "quadrupole_coupling_size_MHz": 6.92, "highest_NQR_line_MHz": 2.07}, "Zn4": {"Vzz_1e21_V_per_m2": 1.32, "asymmetry": 0.11, "isotope": "67Zn", "quadrupole_coupling_size_MHz": 3.9, "highest_NQR_line_MHz": 1.17}, "Zn5": {"Vzz_1e21_V_per_m2": -1.62, "asymmetry": 0.5, "isotope": "67Zn", "quadrupole_coupling_size_MHz": 4.77, "highest_NQR_line_MHz": 1.37}, "Zn6": {"Vzz_1e21_V_per_m2": -2.84, "asymmetry": 1.0, "isotope": "67Zn", "quadrupole_coupling_size_MHz": 8.39, "highest_NQR_line_MHz": 2.22}}}, "ground_state": {"method": "r²SCAN", "program": "dft", "energy_above_hull_meV_per_atom": 46, "magnetic_order": "none"}, "notes_on_the_results": {"notes": ["By Löwdin's projections, Nb's d orbitals hold 5.11 electrons, and dxy + dx²−y² − (dxz + dyz)/2 − dz² is +0.04, with z along the axis of Vzz. These counts move charge from anions to cations, so they compare only between sites with like neighbours, and to about 0.03 electron. A positive imbalance makes Vzz more positive, but uneven p orbitals, which aren't counted, often outweigh it.", "At Sc, Zn1, Zn2, Zn3, Zn4, Zn5 and Zn6, a coarser mesh of k-points may change the gradient by up to a quarter, or by 0.04 × 10²¹ V/m² where it is small.", "Where the asymmetry is near 1, Vzz's sign and axis say little."]}, "run_times": {"this_property": ["r²SCAN single point with electric field gradients, 2 runs (19 atoms): 19 s (400 k-points) and 30 s (864 k-points) on 16 vCPUs (AMD EPYC).", "r²SCAN single point (19 atoms, 400 k-points): 23 s on 16 vCPUs (AMD EPYC).", "Together these used 19 vCPU-minutes."]}}